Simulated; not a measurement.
{"fragment": "MoOF4", "formula": "MoOF4", "covered_by": "O*, 9 in the cell, or 8.0 a nm²", "face": "Mo(110)", "about": "Part of a network of reactions for the thermal atomic layer deposition of Mo on itself. The slab was cut from the crystal at rev-vdW-DF2's lattice (a = 3.149 Å), and is 6.7 Å thick, with its lowest 50% of atoms held. In rev-vdW-DF2's tests of this slab with Cl, CO and an adatom, a finer k-mesh than the energies' moved an energy of adsorption by up to 0.03 eV (1.5%), a wider cell (where the site was the same) by 0.02 eV (0.8%), and more held layers by 0.02 eV (0.9%), where the percentages are of those energies' mean size. ", "method": "Plane-wave PAW DFT in our DFT code. rev-vdW-DF2 made the structures and vibrations, from starts that learned potentials proposed, and r²SCAN+rVV10, optB88-vdW and RPBE are single points on those structures. optB88-vdW is close kin to rev-vdW-DF2, so their agreement shows little. RPBE has no dispersion, so it binds large fragments too weakly, to the slab and to each other. A star marks what is adsorbed. Energies are electronic, with no zero-point energy unless they say so. PET-MAD ran with D3 dispersion. The slab is Mo64, with its lowest 32 atoms held, in a cell of 1.12 nm² by 25 Å, with a dipole correction. Its k-mesh is 2×2 shifted for structures and 3×3 for energies, which are extrapolated from a Gaussian smearing of 0.2 eV. Each energy had a search for lower electronic states. rev-vdW-DF2's also tested for a magnet, and the other methods have spin only where it found one. In a bond or a structure the slab's atoms are marked (s) and the layer's (l), and z is from the slab's highest atom under the layer alone. Atoms count as bonded within 1.22 times the sum of their covalent radii plus 0.1 Å, and hollows of different stacking aren't told apart. Wavenumbers are with the slab held still, so by the reduced mass the stretch of a bond to one of its atoms is too low, by up to about half where that atom is much the lighter. The layer is held still too, so the stretch of a heavy atom's bond to one of its light atoms can be several times too low. The layer's copies are spectators, and whatever the equation names is added to them. Every structure has that same count, which stay whole on the slab but are arranged anew, and its energy is taken against the layer alone, as its own search arranged it, which needn't be the lowest way. What is added can squeeze the spectators into the rest of a small cell, which can cost more than on a wide face at this coverage. Only a metal atom that is added, bare or in a complex, may bond to spectators, and not if one of its ligands is their like. Any other bond to one counts as another species, and so as another step. Whether such a layer would form, or last at a process's temperature, isn't tested here.", "the_layer_alone_in_rev-vdW-DF2": {"copies_by_their_bonds": {"O to 3 Mo": 9}}, "known_errors": ["Against 9 binding energies of H, O and small molecules on Ru, Rh and Ir, derived from measurements, the mean absolute error was 0.33 eV (29% of the mean size) in rev-vdW-DF2, 0.49 (43%) in r²SCAN+rVV10, 0.33 (29%) in optB88-vdW and 0.29 (25%) in RPBE. In rev-vdW-DF2, all of them were too strong. RPBE's error is mostly that of NH₃ and two alkanes, which it binds too weakly or not at all. In rev-vdW-DF2, 7 differences between them of over 0.2 eV (0.61 on average) were 25% off, and 100% had the right sign. So rev-vdW-DF2 missed our pass mark (0.2 eV and 25%, with differences under 50% off and 85% right in sign). Trends between faces are barely tested. No measured case had a halogen, a precursor or a large ligand, or was on Mo or a compound.", "In all 26 whole reactions that were checked against tabulated enthalpies (of metal halides, carbonyls and RuO₄), all four methods put the way from the gaseous precursor to the film too far uphill, by a mean 1.6 to 1.9 eV a molecule (47% to 57% of the mean size). Their spread doesn't show this error, and how it's shared among the steps is unknown.", "That check is of clean faces. Among spectators only two values were checked, water's binding among O on Ru and CO's barrier to burning among O on Rh (with 0.44 of a layer, against the measured 0.5), and the mean absolute error was 0.18 eV (20% of the mean size) in rev-vdW-DF2, 0.33 (37%) in r²SCAN+rVV10, 0.18 (21%) in optB88-vdW and 0.27 (30%) in RPBE. These are too few for a pass.", "A lower arrangement may exist. A fragment that is no step's reactant has seldom had such a start.", "Of 161 random states and tops on covered faces, a search twice as long from another seed found one lower by over 0.1 eV for 29 (18%), by 1.12 eV at most, and only a higher one for 25. It found one for 1 of the 2 that had none.", "In 14 random cases with no spin in the narrower cells, VASP's r²SCAN+rVV10 gave the saddles' heights over their two ends within 0.008 eV of this program's on average (1.0% of their mean size), and 0.04 eV at worst."], "search": "The learned potential PET-MAD relaxed 56 starts, and then 48 changes to the lowest. The starts brought the free molecule down onto the layer or into a hole in it, or took its poses from the clean face, so a lower form may lie behind a barrier. Some were set aside, as it bonded to a spectator (12 starts). Another learned potential relaxed the lowest again. DFT relaxed 6 of the proposed structures.", "reaction": "MoOF4(g) → MoOF4*", "its_energy_eV": {"covered": {"rev-vdW-DF2": -2.3, "r²SCAN+rVV10": -2.86, "optB88-vdW": -2.29, "RPBE": -0.45, "range": "2.41 eV, 122% of their mean size (0.57 eV without RPBE)", "signs": "agree"}, "clean": {"rev-vdW-DF2": -3.61, "r²SCAN+rVV10": -4.19, "optB88-vdW": -3.7, "RPBE": -2.01}}, "rise_from_the_clean_face_eV": {"rev-vdW-DF2": 1.3, "r²SCAN+rVV10": 1.33, "optB88-vdW": 1.41, "RPBE": 1.56, "range": "0.26 eV, 19% of their mean size (0.11 eV without RPBE)", "signs": "agree"}, "entrance": "PET-MAD pressed the molecule through the layer onto the slab and lifted it off in several ways, and DFT relaxed only the highest point of the lowest one or two, with the height of its centre held and springs that keep its bonds from stretching far, which can raise it. A point whose layer then moved by over 0.8 Å is passed over, so the easiest way in may be lower. It lay 3.4 Å from the slab, and at 0.07 eV against the free molecule in rev-vdW-DF2. So no clear barrier over the gas was seen, but the potential may hide one further in.", "in_rev-vdW-DF2": {"bonded": "Mo to 4 Mo; F to 1 Mo (×3); O to 3 Mo", "bonded_on_the_clean_face": "Mo to 4 Mo; F to 1 Mo (×3); O to 3 Mo", "bonds_to_the_slab_Å": {"Mo1–Mo(s)": [2.58, 2.75, 2.86, 3.08], "F2–Mo(s)": [2.21], "F3–Mo(s)": [2.11], "F4–Mo(s)": [2.17], "O6–Mo(s)": [2.08, 2.1, 2.14]}, "own_bonds_Å": {"Mo1–F2": 2.04, "Mo1–F3": 2.06, "Mo1–F4": 2.02, "Mo1–F5": 1.88, "Mo1–O6": 2.21}, "bader_charge_e": -1.95, "bader_charges_e": {"Mo1": 1.66, "F2": -0.66, "F3": -0.65, "F4": -0.66, "F5": -0.57, "O6": -1.07}, "work_function_eV": {"the_layer_alone": 5.43, "with_it": 6.04}, "wavenumbers_cm-1": "80 90 120 157 192 206 214 236 263 299 329 336 397 426 456 465 471 632", "to_the_nearest_spectators_Å": ["F2–O(l) 2.87", "F2–O(l) 3.25", "F3–O(l) 3.38"], "structure_Å": "Mo1 0.00 0.00 1.89; F2 -0.44 -1.99 1.80; F3 1.25 1.63 1.98; F4 1.80 -0.92 1.93; F5 -0.93 1.02 3.16; O6 -2.07 -0.18 1.14; Mo(s) 1.96 -1.08 -0.22; Mo(s) 1.13 1.50 -0.12; Mo(s) -0.84 -1.20 -0.23; Mo(s) -1.55 1.46 -0.01; Mo(s) -3.49 -1.19 -0.10; O(l) -1.40 -4.59 1.02; O(l) 1.36 -4.58 1.01; O(l) 4.11 3.17 1.04"}, "doubts": ["Some of these results are doubtful; see the notes after them."], "notes_on_the_results": {"doubts": ["On PET-MAD 55 of 112 starts of MoOF4* on the clean face broke up, so it may split as it lands. Its state is only the lowest that stayed whole."]}, "run_times": ["a search for a fragment's layers with the learned potential PET-MAD (89 atoms): 1,288 s on 16 vCPUs (AMD EPYC).", "anneals by molecular dynamics, and relaxations with a learned potential, and not DFT (73 atoms): 126 s on one shared H100.", "relaxations with a learned potential, and not DFT, 2 runs (73 to 79 atoms): 1 to 2 s each on one shared H100.", "rev-vdW-DF2 relaxation of a slab in our DFT code, 11 runs (73 to 79 atoms): 36 to 524 s each on 16 vCPUs (AMD EPYC, Intel Xeon).", "rev-vdW-DF2 single point on a slab in our DFT code, with a search for lower electronic states, 5 runs (73 to 79 atoms): 22 to 752 s each on 16 vCPUs (AMD EPYC).", "a search for a fragment's poses with the learned potential PET-MAD (70 atoms): 1,180 s on 16 vCPUs (AMD EPYC).", "a search for a fragment's poses among spectators with the learned potential PET-MAD (79 atoms): 755 s on 16 vCPUs (Intel Xeon).", "r²SCAN+rVV10 single point on a slab in our DFT code, with a search for lower electronic states, 3 runs (73 to 79 atoms): 98 to 565 s each on 16 vCPUs (AMD EPYC, Intel Xeon).", "optB88-vdW single point on a slab in our DFT code, with a search for lower electronic states, 3 runs (73 to 79 atoms): 59 to 343 s each on 16 vCPUs (AMD EPYC, Intel Xeon).", "RPBE single point on a slab in our DFT code, with a search for lower electronic states, 3 runs (73 to 79 atoms): 39 to 685 s each on 16 vCPUs (AMD EPYC, Intel Xeon).", "rev-vdW-DF2 force constants of an adsorbate by finite differences in our DFT code (79 atoms): 837 s on 16 vCPUs (Intel Xeon).", "rev-vdW-DF2 relaxation with a molecule's height held in our DFT code, with the learned potential PET-MAD choosing the steps (79 atoms): 142 s on 16 vCPUs (AMD EPYC)."]}